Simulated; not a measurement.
{"formula": "BiIrO4", "space_group": "C2/c", "property": "magnetic ground state among collinear orders", "method": {"name": "r²SCAN", "program": "The DFT code, and the DFT code for spin–orbit coupling, in r²SCAN's locally collinear form", "known_error": "On oxides and halides that come out as metals without a U in our tests, it told rightly whether a magnet has a net moment or is an antiferromagnet in 25 of 44, and gave moments to 32 of 38 that have no magnetic order."}, "notes": ["The moments are spins alone, and a site's is that within a sphere whose radius is about 0.4 of its atom's shortest bond. That holds only a third to three quarters of a 4d or 5d ion's spin.", "A label such as O1 counts that element's sites, in the structure's order.", "The values with spin–orbit coupling rest on a further run, with no atom moved and the spins started along c. All the others leave it out.", "Without a U, r²SCAN can turn an insulating oxide or halide with moments into a metal.", "The magnetic orders were compared without spin–orbit coupling, which is strong on Ir, and can change which is lowest.", "r²SCAN can give a metal moments that are too large, or that the real one lacks, and can choose the wrong order."], "caution": "Some of these results are doubtful; see the notes after them.", "values": {"magnetic_order": "antiferromagnetic", "kind_of_order_is_decided_in_this_method": true, "net_moment_μB_per_formula_unit": 0.0, "site_moments_μB": {"Ir": [0.53, -0.53], "O1": [0.11, -0.11], "O2": [0.13, -0.13, 0.03, -0.03]}, "with_spin_orbit": {"sizes_of_spin_moments_μB": {"Ir": 0.46}}, "without_it_on_the_same_k_points": {"sizes_of_spin_moments_μB": {"Ir": 0.55}}, "list_of_orders": [{"order": "spins opposed in half of the Ir–Ir pairs at 3.61 Å, none at 4.82 Å, none at 5.84 Å and half at 6.44 Å", "energy_meV_per_magnetic_atom": -6.7}, {"order": "the ground state's order (spins opposed in half of the Ir–Ir pairs at 3.61 Å, none at 4.82 Å, half at 5.84 Å and all at 6.44 Å)", "energy_meV_per_magnetic_atom": -6.0}, {"order": "spins opposed in all of the Ir–Ir pairs at 3.61 Å, none at 4.82 Å, none at 5.84 Å and all at 6.44 Å", "energy_meV_per_magnetic_atom": -5.3}, {"order": "spins opposed in half of the Ir–Ir pairs at 3.61 Å, none at 4.82 Å, half at 5.84 Å and none at 6.44 Å", "energy_meV_per_magnetic_atom": -4.2}, {"order": "parallel spins (0.4 μB on Ir)", "energy_meV_per_magnetic_atom": 0}]}, "structure": {"cell": {"a": 11.893, "b": 4.845, "c": 5.355, "beta": 106.6}, "sites": [["Bi", "4e", 0, 0.2502, 0.25], ["Ir", "4c", 0.25, 0.25, 0], ["O", "8f", 0.0963, 0.4066, 0.9657], ["O", "8f", 0.1874, 0.05, 0.6735]], "relaxed_in": "r²SCAN", "starting_structure": "a calculated one from the Open Quantum Materials Database"}, "ground_state": {"method": "r²SCAN", "program": "The DFT code, and the DFT code for spin–orbit coupling, in r²SCAN's locally collinear form", "energy_above_hull_meV_per_atom": 7}, "notes_on_the_results": {"notes": ["By their coarse meshes of k-points, the list's energies can be several meV off.", "Spins are opposed in half of the Ir–Ir pairs at 3.61 Å and in none at 4.85 Å.", "This is the lowest state found from 11 collinear starts. The list's distances and energies, per Ir, are from rougher runs with fewer k-points, on the structure relaxed from parallel spins. With the two compared states relaxed and with the full k-points, this state lies 10.2 meV per Ir below parallel spins. The order that is lowest in the list ends 0.1 meV per Ir above this one. The list leaves out further states, from −0.3 up.", "With the coupling, single spins ended up to 62° from their starting order and axis, so its changes include that.", "With spin–orbit coupling, Ir's spin density can point many ways within each atom, and r²SCAN has no unique form for that. The run with it takes the locally collinear form, which follows the spin's direction at each point. The gap and Ir's spin can depend strongly on that choice, and on the code. The projected form, which is the DFT code's default and takes only the spin along one axis, tends to give narrower gaps, and the multicollinear form wider ones. None is known to be the most accurate.", "The integral of the spin density's size, whatever its direction, is 1.09 μB per formula unit with the coupling and 1.26 without it."]}}